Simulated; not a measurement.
{"formula": "BaGeTeO6", "space_group": "P312", "property": "point defect", "of": {"defect": "interstitial Te"}, "method": {"name": "HSE06 supercell at one k-point, with the atoms held where r²SCAN left them after a search in PBEsol, and corrected for its size", "program": "VASP 6.6.1, with our DFT code for the band gap and the permittivities, and pydefect 0.10.1 for the correction"}, "notes": ["Charges from +4 to 0 were calculated, in a supercell of 72 atoms whose images lie 10.2 Å apart. There, at one mean-value k-point, away from Γ, VASP relaxed 19 defect structures with PBEsol, and then, with r²SCAN, the best at each charge that the defect held. A relaxation stops, often at its first step in the second functional, once it is predicted to gain under 4 meV more in the first or 8 meV in the second, and that gain is counted. One that runs out of steps may have up to 50 meV left. The size correction (after Kumagai and Oba) uses a static permittivity of 7.8 to 10.6 by axis.", "Each charge's spin was chosen at a k-point that splits degenerate levels, and in PBEsol unless another came close there, so a higher one may be the true one. Only its likeliest places were calculated, so a lower one may have been missed. Only the nearest neighbours are listed, so longer bonds may be left out.", "The remaining notes are on the crystal's structure and ground state.", "The gap in r²SCAN is typically 20 to 30% too narrow, by our tests."], "caution": "Some of these results are doubtful; see the notes after them.", "structure": {"cell": {"a": 5.11, "c": 5.848}, "sites": [["Ba", "1a", 0, 0, 0], ["Ge", "1d", "1/3", "2/3", 0.5], ["Te", "1f", "2/3", "1/3", 0.5], ["O", "6l", 0.0039, 0.3885, 0.6856]], "relaxed_in": "r²SCAN", "starting_structure": "a calculated one, made by putting other elements into a structure from the Materials Project or the Crystallography Open Database and relaxing it with the learned potential PET-OMat"}, "values": {"host_band_gap_eV": 5.03, "stable_charges": null, "transition_levels": [{"charges": "+4/+3", "above_valence_band_eV": 1.58, "below_conduction_band_eV": 3.45}, {"charges": "+3/+2", "above_valence_band_eV": 1.97, "below_conduction_band_eV": 3.05}, {"charges": "+2/+1", "above_valence_band_eV": 2.45, "below_conduction_band_eV": 2.58}, {"charges": "+1/0", "above_valence_band_eV": 3.19, "below_conduction_band_eV": 1.83}]}, "ground_state": {"method": "r²SCAN", "program": "our DFT code", "energy_above_hull_meV_per_atom": 0, "magnetic_order": "none"}, "notes_on_the_results": {"notes": ["VASP then ran HSE06 on five of the defect's structures and on the perfect cell, with the atoms held. Those are the states that were stable in r²SCAN or might become so, and the hybrid hasn't tested any other charge. The valence-band top is the perfect cell's highest level, moved by r²SCAN's step from its k-point to the true top, and the gap of 5.0 eV is HSE06's by our DFT code. These values leave out spin–orbit coupling, which hardly changes the ground state's gap.", "The study in r²SCAN has these doubts. A separate search, for the crystal's doping limits, found this defect lower, with a formation energy at the valence-band top of −6.27 eV at a charge of +6. So which charges are stable isn't settled, nor is any level or energy that this undercuts. The hybrid ran only on its structures, so a level beside a charge of +6 isn't settled here either.", "As the Fermi level rises through the gap, the defect's charge seems to go from +4 to +3, then +2, then +1, then 0. (+4/+3) lies 1.58 eV above the valence-band top and 3.45 eV below the conduction-band bottom. (+3/+2) lies 1.97 eV above the valence-band top and 3.05 eV below the conduction-band bottom. (+2/+1) lies 2.45 eV above the valence-band top and 2.58 eV below the conduction-band bottom. (+1/0) lies 3.19 eV above the valence-band top and 1.83 eV below the conduction-band bottom. No negative state was found to be stable in the gap.", "Counting from the valence-band top, the study from r²SCAN's energies, in the same gap, has (+4/+3) at 1.64 eV; (+3/+2) at 2.02 eV; (+2/+1) at 2.45 eV; (+1/0) at 3.27 eV.", "At a charge of +4, it has 6 O at 2.12 to 2.35 Å. At a charge of +3, with one unpaired electron and 57% of the atoms' spin on one Te, it has 4 O at 2.02 to 2.35 Å. At a charge of +2, it has 3 O at 2.10 to 2.28 Å. At a charge of +1, with one unpaired electron and 72% of the atoms' spin on one Te, it has 2 O at 2.17 Å. At a charge of 0, it has 2 O at 2.21 Å.", "No run was made at a negative charge, since the search stops where PBEsol shows no level of the defect's own for more electrons, so such a state isn't ruled out. The search stops at a charge of +4, though the defect has more electrons to lose. So a level may be missing where the Fermi level is low.", "HSE06 often makes so wide a gap too narrow, by a few tenths of an eV or, in the widest, by over 2 eV, so levels may lie further from one edge or both than is given, and one just inside the true gap may be missed.", "Another form of this crystal is 3 meV per atom lower, so this one may be unstable to a distortion that this supercell can't hold."], "on_the_method": {"known_error": "This sort of defect wasn't checked systematically, but donors' levels deeper than 0.1 eV were 0.3 eV from measured ones on average, and anion vacancies' 0.5 eV."}}, "run_times": {"this_property": ["Our DFT code, r²SCAN single point (9 atoms, 81 k-points): 8 s on 4 vCPUs (Intel Xeon).", "Our DFT code, HSE06 single point with band energies (9 atoms, 4×4×4 k-mesh, bands at 1 k-point): 23 s on 16 vCPUs (AMD EPYC).", "Our DFT code, r²SCAN single point with band energies (9 atoms, 180 k-points, bands at 4 k-points): 15 s on 4 vCPUs (AMD EPYC).", "Our DFT code, r²SCAN DFPT Γ-point phonons, permittivity and Born charges with their ground state (9 atoms, 81 k-points, further k-points of its own for the field's response): 20 s on 16 vCPUs (AMD EPYC).", "pydefect, finite-size charge corrections, 23 runs: 2 to 3 s each on 4 vCPUs, summing to 50 s.", "Its runs, timed or not, include those on the perfect crystal, and the semilocal search for the defect's structures."]}}